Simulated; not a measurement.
{"material": "amorphous Si₀.₆La₀.₄O₁.₈ on monolayer MoTe₂", "family": "amorphous insulators on monolayer channels", "design": {"channel": "MoTe2", "host": "Si", "guest": "La", "share": 0.4, "nitrogen": 0}, "what": "one cell of amorphous Si₀.₆La₀.₄O₁.₈", "formula": "La16O72Si24", "method": "Quenched from the melt with the learned potential PET-MAD, which also gave the vibrations, and relaxed with its cell in r²SCAN (our DFT code). The gap with vibrations is from one snapshot, so its difference from the gap at rest is noisy. A gap is at Γ. It passes over one filled level for every 20 anions, and up to as many empty ones that are spread over fewer than ten atoms. The optical permittivity is from r²SCAN in VASP.", "check_against_measurements": {"summary": "This method failed its check, against 20 barriers for holes by photoemission on MoS₂ and WS₂ of one or more layers. A change of insulator was 1.31 eV off (root mean square), where 0.5 was allowed and predicting no change gives 1.28. The values were 1.0 eV off, and the worst, one each of TiO₂ and ZnO, 2.5 eV. Three changes of channel on silica were 0.95 eV off, against 0.57. Six conduction edges by internal photoemission were from 0.4 eV too low to 1.4 eV too high. These figures are from before hydrogen was tethered to the anions in the melt. The channel's gap, which the barrier for electrons subtracts, is unchecked, as are the density, the permittivity and the bonds.", "properties": {}}, "caveats": ["By our own rule, a cell is partly crystallised if its cations' strongest Bragg peak is over half a perfect crystal's. Glassy ones have 0.15 to 0.4 of it, and some lie between.", "The hybrid's gaps of these glasses can miss those of real films by about 2 eV either way. Silica's is 9.9 eV against a measured 8.9 (Afanas'ev and Stesmans, 2000)."], "quench_ps": 14.1, "partly_crystallised": false, "density_g_cm3": 4.022, "optical_permittivity_zz": 2.896, "gap_ev": {"r2scan": 4.66, "hse06": 5.928, "dielectric_dependent_pbe0": 7.573, "dielectric_dependent_pbe0_with_vibrations": 7.273}, "cations": {"La": {"anions_around": 7.0, "median_bond_angstrom": 2.494}, "Si": {"anions_around": 4.0, "median_bond_angstrom": 1.629}}, "largest_force_left_ev_angstrom": 0.05, "structure_from_learned_potential": {"lattice_angstrom": [[11.818, 0.0, 0.0], [0.0, 11.818, 0.0], [0.0, 0.0, 11.818]], "sites_fractional": [["O", 0.5864, 0.3365, 0.0892], ["O", 0.1706, 0.315, 0.7947], ["O", 0.729, 0.9342, 0.8249], ["O", 0.4862, 0.2093, 0.6168], ["Si", 0.2559, 0.9394, 0.7954], ["Si", 0.5712, 0.9863, 0.3311], ["La", 0.7304, 0.6708, 0.0045], ["Si", 0.3834, 0.543, 0.4418], ["O", 0.3546, 0.4553, 0.9184], ["O", 0.7252, 0.8387, 0.1433], ["O", 0.1162, 0.0864, 0.2686], ["Si", 0.2533, 0.0668, 0.2643], ["O", 0.5851, 0.124, 0.3297], ["O", 0.919, 0.0472, 0.7691], ["O", 0.8207, 0.1751, 0.316], ["Si", 0.9962, 0.5205, 0.6751], ["La", 0.6724, 0.5138, 0.363], ["O", 0.4395, 0.6692, 0.4332], ["O", 0.9255, 0.6138, 0.3177], ["La", 0.264, 0.092, 0.5549], ["O", 0.3396, 0.6414, 0.0494], ["La", 0.1932, 0.4888, 0.1651], ["O", 0.277, 0.9307, 0.2723], ["Si", 0.6532, 0.3758, 0.7929], ["O", 0.3412, 0.207, 0.9565], ["O", 0.7825, 0.2658, 0.0074], ["Si", 0.9675, 0.4836, 0.3546], ["O", 0.0334, 0.3925, 0.631], ["O", 0.5144, 0.4825, 0.2319], ["O", 0.4922, 0.9345, 0.4261], ["O", 0.2695, 0.0759, 0.7727], ["O", 0.7054, 0.9466, 0.3353], ["O", 0.5099, 0.9883, 0.7884], ["La", 0.4434, 0.3067, 0.3169], ["O", 0.1798, 0.7243, 0.4575], ["O", 0.2892, 0.8795, 0.6743], ["O", 0.9029, 0.826, 0.7401], ["O", 0.0935, 0.6095, 0.6261], ["O", 0.0768, 0.1799, 0.6437], ["Si", 0.6993, 0.2032, 0.3645], ["Si", 0.8673, 0.9311, 0.8201], ["Si", 0.6184, 0.2004, 0.6172], ["O", 0.1206, 0.9164, 0.8159], ["Si", 0.9953, 0.5414, 0.9435], ["O", 0.9876, 0.0967, 0.0289], ["O", 0.5418, 0.5443, 0.0094], ["O", 0.2839, 0.543, 0.5394], ["O", 0.9396, 0.7639, 0.4986], ["Si", 0.5872, 0.4716, 0.1194], ["O", 0.5288, 0.9453, 0.2035], ["Si", 0.5559, 0.6082, 0.7672], ["La", 0.3648, 0.7287, 0.2564], ["Si", 0.4121, 0.571, 0.9574], ["O", 0.1785, 0.7105, 0.1953], ["O", 0.9414, 0.4209, 0.9909], ["O", 0.8583, 0.4266, 0.4089], ["O", 0.0149, 0.5253, 0.8096], ["Si", 0.5843, 0.8351, 0.1379], ["La", 0.8822, 0.1966, 0.6455], ["O", 0.8973, 0.9066, 0.9536], ["Si", 0.1615, 0.5973, 0.5035], ["Si", 0.7941, 0.9064, 0.2408], ["O", 0.556, 0.4667, 0.7647], ["La", 0.0801, 0.8313, 0.6283], ["O", 0.0557, 0.8911, 0.1078], ["O", 0.1446, 0.2576, 0.0618], ["O", 0.1289, 0.9655, 0.4992], ["Si", 0.1369, 0.3046, 0.662], ["O", 0.9177, 0.2689, 0.8245], ["O", 0.3124, 0.5282, 0.3229], ["O", 0.3267, 0.332, 0.1575], ["Si", 0.6321, 0.973, 0.735], ["La", 0.4551, 0.8101, 0.5759], ["O", 0.5548, 0.84, 0.0077], ["O", 0.0832, 0.5134, 0.4283], ["La", 0.0973, 0.8616, 0.3188], ["O", 0.6743, 0.6522, 0.819], ["O", 0.3052, 0.1096, 0.1411], ["O", 0.6874, 0.3107, 0.6765], ["Si", 0.644, 0.2444, 0.0061], ["La", 0.9779, 0.2124, 0.1968], ["Si", 0.8709, 0.7165, 0.3922], ["La", 0.7666, 0.7182, 0.6402], ["La", 0.3701, 0.3123, 0.7888], ["La", 0.4557, 0.0147, 0.9755], ["O", 0.871, 0.9956, 0.1717], ["O", 0.1151, 0.5654, 0.002], ["O", 0.7438, 0.6896, 0.4318], ["O", 0.6789, 0.0978, 0.6895], ["La", 0.1663, 0.762, 0.005], ["O", 0.552, 0.7209, 0.2003], ["O", 0.9138, 0.6464, 0.9694], ["Si", 0.9554, 0.9692, 0.0613], ["O", 0.6089, 0.1204, 0.034], ["O", 0.8831, 0.8212, 0.2993], ["O", 0.0207, 0.4116, 0.2485], ["O", 0.6456, 0.3233, 0.3337], ["La", 0.0941, 0.1447, 0.8704], ["O", 0.7118, 0.5233, 0.1432], ["O", 0.3155, 0.1407, 0.363], ["O", 0.2552, 0.2957, 0.5961], ["O", 0.3098, 0.8905, 0.9121], ["Si", 0.8559, 0.3429, 0.919], ["O", 0.4782, 0.4467, 0.4568], ["O", 0.5555, 0.6526, 0.6396], ["Si", 0.2784, 0.2327, 0.0758], ["O", 0.7003, 0.1908, 0.5045], ["O", 0.6332, 0.882, 0.6327], ["O", 0.4457, 0.6438, 0.8415], ["O", 0.8722, 0.5539, 0.6389], ["O", 0.7623, 0.4267, 0.8571], ["O", 0.5968, 0.2808, 0.8762]]}, "structure_after_r2scan": {"lattice_angstrom": [[12.026, 0.091, 0.44], [0.091, 11.783, -0.313], [0.44, -0.313, 11.82]], "sites_fractional": [["O", 0.5818, 0.3241, 0.0922], ["O", 0.1769, 0.3138, 0.8], ["O", 0.7278, 0.9342, 0.824], ["O", 0.5096, 0.2161, 0.6393], ["Si", 0.2602, 0.9446, 0.7893], ["Si", 0.5634, 0.0018, 0.3465], ["La", 0.7235, 0.6614, 0.0019], ["Si", 0.3607, 0.5557, 0.4359], ["O", 0.3515, 0.4435, 0.9398], ["O", 0.7203, 0.8319, 0.1572], ["O", 0.1138, 0.0974, 0.2708], ["Si", 0.2483, 0.0714, 0.2653], ["O", 0.5835, 0.1379, 0.3324], ["O", 0.9241, 0.0254, 0.7551], ["O", 0.816, 0.1941, 0.3009], ["Si", 0.0008, 0.5159, 0.6811], ["La", 0.6582, 0.5285, 0.35], ["O", 0.4141, 0.6832, 0.4441], ["O", 0.9454, 0.6413, 0.3065], ["La", 0.2676, 0.0772, 0.5431], ["O", 0.341, 0.6405, 0.0548], ["La", 0.216, 0.481, 0.1393], ["O", 0.2688, 0.938, 0.2897], ["Si", 0.6656, 0.3719, 0.7951], ["O", 0.3714, 0.1888, 0.9597], ["O", 0.7792, 0.2615, 0.0002], ["Si", 0.9675, 0.5051, 0.3328], ["O", 0.0626, 0.3962, 0.6307], ["O", 0.5032, 0.4808, 0.2285], ["O", 0.4823, 0.9673, 0.4517], ["O", 0.2767, 0.0809, 0.7708], ["O", 0.6936, 0.9572, 0.3468], ["O", 0.5189, 0.9677, 0.7708], ["La", 0.4421, 0.3084, 0.318], ["O", 0.157, 0.7291, 0.4506], ["O", 0.2928, 0.8834, 0.6621], ["O", 0.9014, 0.8051, 0.7528], ["O", 0.0723, 0.6222, 0.6253], ["O", 0.0882, 0.1797, 0.6486], ["Si", 0.6972, 0.2154, 0.3657], ["Si", 0.8635, 0.9226, 0.822], ["Si", 0.6385, 0.1963, 0.622], ["O", 0.1256, 0.9292, 0.8163], ["Si", 0.9947, 0.5389, 0.9499], ["O", 0.9811, 0.1043, 0.0344], ["O", 0.54, 0.5313, 0.0063], ["O", 0.2547, 0.5457, 0.5289], ["O", 0.9276, 0.7762, 0.5022], ["Si", 0.5804, 0.4623, 0.1146], ["O", 0.5241, 0.9463, 0.2244], ["Si", 0.5594, 0.5994, 0.7641], ["La", 0.3515, 0.7386, 0.2632], ["Si", 0.4145, 0.5604, 0.9611], ["O", 0.1783, 0.7393, 0.1901], ["O", 0.9422, 0.4145, 0.9876], ["O", 0.8484, 0.4558, 0.3676], ["O", 0.0212, 0.5273, 0.814], ["Si", 0.5818, 0.8304, 0.1594], ["La", 0.8982, 0.1737, 0.6424], ["O", 0.888, 0.9172, 0.9549], ["Si", 0.1383, 0.6037, 0.4964], ["Si", 0.7842, 0.9117, 0.2472], ["O", 0.5716, 0.4585, 0.7597], ["La", 0.072, 0.8407, 0.6309], ["O", 0.0445, 0.8983, 0.1005], ["O", 0.1619, 0.2443, 0.0492], ["O", 0.1131, 0.9735, 0.5046], ["Si", 0.1526, 0.3021, 0.6667], ["O", 0.9201, 0.2618, 0.8179], ["O", 0.3005, 0.548, 0.314], ["O", 0.326, 0.3143, 0.1626], ["Si", 0.6472, 0.9635, 0.7243], ["La", 0.4751, 0.8153, 0.5847], ["O", 0.5547, 0.8256, 0.0295], ["O", 0.0613, 0.5175, 0.4274], ["La", 0.0838, 0.873, 0.3185], ["O", 0.6685, 0.6508, 0.8187], ["O", 0.3044, 0.0917, 0.1359], ["O", 0.7153, 0.2991, 0.681], ["Si", 0.6449, 0.2351, 0.9984], ["La", 0.9839, 0.2293, 0.1997], ["Si", 0.8695, 0.7304, 0.3912], ["La", 0.7781, 0.6972, 0.6407], ["La", 0.3762, 0.2892, 0.7929], ["La", 0.4687, 0.9949, 0.9687], ["O", 0.8551, 0.9987, 0.1729], ["O", 0.1095, 0.5678, 0.006], ["O", 0.7469, 0.6895, 0.4299], ["O", 0.6925, 0.0872, 0.6817], ["La", 0.168, 0.7649, 0.0064], ["O", 0.5473, 0.7207, 0.2246], ["O", 0.9062, 0.6399, 0.9829], ["Si", 0.9455, 0.9769, 0.062], ["O", 0.613, 0.1086, 0.0153], ["O", 0.8742, 0.84, 0.3092], ["O", 0.0353, 0.4283, 0.2293], ["O", 0.6379, 0.3362, 0.3568], ["La", 0.091, 0.1454, 0.8685], ["O", 0.7009, 0.516, 0.1347], ["O", 0.3103, 0.15, 0.3581], ["O", 0.2727, 0.2791, 0.5993], ["O", 0.3133, 0.8915, 0.8978], ["Si", 0.8555, 0.3401, 0.9175], ["O", 0.4537, 0.46, 0.4486], ["O", 0.5617, 0.6456, 0.6392], ["Si", 0.2897, 0.2145, 0.0732], ["O", 0.7095, 0.1846, 0.499], ["O", 0.6625, 0.8688, 0.621], ["O", 0.4446, 0.6263, 0.8434], ["O", 0.8748, 0.5273, 0.6528], ["O", 0.7653, 0.4272, 0.8641], ["O", 0.6044, 0.2793, 0.875]]}, "run_times": ["r²SCAN and HSE06 on the channel in our DFT code, 2 runs (3 to 12 atoms): 17 to 235 s each on 16 vCPUs (AMD EPYC, Intel Xeon).", "melt, quench and vibrations of the glass with PET-MAD, 6 runs (112 atoms): 1,949 to 2,708 s each on 4 vCPUs (AMD EPYC).", "r²SCAN relaxation of the glass in our DFT code, 6 runs (112 atoms): 209 to 543 s each on 16 vCPUs (AMD EPYC).", "levels of the glass in our DFT code, once with HSE06 and twice with dielectric-dependent PBE0, 6 runs (112 atoms): 307 to 638 s each on 16 vCPUs (AMD EPYC).", "melt and quench of the film with PET-MAD, 16 runs (152 atoms): 1,329 to 2,670 s each on 4 vCPUs (AMD EPYC, Intel Xeon).", "relaxation of the sheet on the film with PET-MAD and D3, 16 runs (188 atoms): 580 to 954 s each on 4 vCPUs (AMD EPYC).", "r²SCAN+rVV10 relaxation of the stack in our DFT code, 16 runs (188 atoms): 109 to 526 s each on 16 vCPUs (AMD EPYC, Intel Xeon)."]}